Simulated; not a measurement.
{"material": "amorphous Nb₂O₅", "defect": "Cl in place of O", "method": "These results are calculated by density functional theory, in the hybrid HSE06 unless a key names another functional. The film is modelled by 6 periodic cells, with no surface, which were chosen from 8 for a low energy and a wide gap. First the learned potential PET-MAD-S 1.6 quenched them from the melt at about 60 K/ps, with springs to keep hot anions from pairing. r²SCAN then aged each by keeping whichever of over 100 local disturbances lowered it, and r²SCAN+rVV10 relaxed it to zero stress. Plain r²SCAN then relaxed its atoms once more. Each site is a random O atom of a cell. The film only relaxes about the defect, and isn't melted or annealed with it, so an impurity that was there during growth may be bonded otherwise. Our plane-wave PAW DFT code relaxed each charge at fixed volume and spin, first in r²SCAN (500 eV) from distorted starts and from the neighbouring charges' structures, and then in HSE06 (450 eV) from the best of those, at Γ. Spin–orbit coupling and zero-point motion are left out. Charged cells have Kumagai and Oba's correction, and vertical levels that of Gake et al., both in our own code, with the film's dielectric constants from perturbation theory in r²SCAN, at Γ in one to three of its cells.", "known_error": "In our tests, mostly on vacancies, H and main-group guests in oxides and nitrides, a site's thermodynamic level in HSE06 moved by 0.05 eV in VASP at the same structures (root mean square), by 0.2 in a cell four times as large, and by 0.2 with 60% more starts, which moved a mean of six sites by 0.1. Most hardly moved, and a few by 1 eV or more. Those starts moved HSE06's vertical levels by 0.4 eV, and formation energies in both HSE06 and r²SCAN by 0.2, apart from two sites in Si₃N₄. Where we compared them, HSE06's gaps of such cells lay from about 1.5 eV under measured ones (SiO₂ and AlN) to about 1 over (Nb₂O₅), so whether a level near an edge is in a real film's gap isn't settled.", "check_against_measurements": "In HSE06, eleven vertical levels in amorphous oxides were 0.9 eV from measured absorption, photoemission and detrapping energies (root mean square), which misses our bar of 0.6, though an absorption also has the attraction that these leave out. The error in a change was 1.2 eV, against 2.1 for predicting none. HSE06's thermodynamic levels in two silicate glasses failed against redox potentials in melts: under 80% of pairs were in order, and changes were worse than predicting none. A melt compensates each charge and these cells don't, and the errors follow the defect's charge, by about 1 eV for each unit.", "warnings": ["Some of these results are doubtful; see the notes after them."], "definitions": "A level is the Fermi level at which two relaxed charges are equal in energy, whatever barrier lies between them. A vertical level keeps the atoms of its first charge, and has no attraction between electron and hole. Each method's edges are its own highest filled and lowest empty levels of the same cell with nothing added. They can be tail states, and they and the film's own traps can lie on the miscoordinated atoms that a fast quench leaves. U is the level at which a charge gains an electron less that at which it loses one. It is given only at sites where every carrier is on or beside the defect, so its mean needn't be the difference of the mean levels. A carrier counts as spread if under about half of it lies in a sphere of 15 atoms' volume. So small a cell can't hold a shallow, hydrogen-like state. A state with no unpaired electron is spin-restricted. Each method has its own state of each charge, which is the lowest that it found, except that one with a spread carrier has to be 0.7 eV lower to count, and one with a carrier trapped elsewhere 0.5 eV. Charges that weren't tried can be lower, as the film itself can trap further carriers. A bond is any contact within 0.45 Å of the covalent radii's sum that no third atom bridges at over 80°. Formation energies have the Fermi level at the method's own valence edge, and exchange atoms with Cl₂ molecules and O₂ molecules. They leave out what the glass itself gained, where undoing the defect shows a gain. An atom's spin or share is that in its Voronoi cell.", "charges_tried": ["+1", "0", "−1"], "site": "4 of 6", "place_angstrom": [0.25, 0.19, 0.81], "bonds_of_the_O_that_was_there_in_r2scan": "Nb at 1.82, Nb at 2.05 Å", "the_host_cells_atoms_by_number_of_bonds_in_r2scan": {"Nb": {"5": 10, "6": 20}, "O": {"2": 56, "3": 18, "4": 1}}, "structure_before_relaxing_made_from_the_r2scan_host": {"lattice_angstrom": [[11.146, -0.055, -0.08], [-0.055, 11.798, -0.099], [-0.082, -0.099, 11.873]], "positions_angstrom": {"Nb1": [10.47, 2.58, 9.52], "Nb2": [3.68, 3.13, -0.03], "Nb3": [6.65, 0.6, 6.44], "Nb4": [0.26, 9.41, 7.47], "Nb5": [9.34, 5.57, 2.59], "Nb6": [10.39, 7.79, 9.98], "Nb7": [5.37, 7.51, 9.48], "Nb8": [9.34, 8.76, 0.7], "Nb9": [3.93, 10.33, 2.14], "Nb10": [6.55, 10.57, 11.23], "Nb11": [3.1, 10.38, 9.17], "Nb12": [10.72, 11.57, 2.55], "Nb13": [5.12, 1.11, 9.78], "Nb14": [1.64, 2.27, 4.47], "Nb15": [2.14, 8.48, 4.59], "Nb16": [8.11, 5.39, 8.42], "Nb17": [1.86, 1.75, 8.07], "Nb18": [5.87, 4.78, 1.79], "Nb19": [5.63, 8.73, 5.91], "Nb20": [1.47, 5.82, 3.43], "Nb21": [4.78, 4.15, 8.22], "Nb22": [3.64, 6.84, 0.79], "Nb23": [1.7, 0.52, 11.79], "Nb24": [6.46, 5.13, 5.18], "Nb25": [0.69, 5.01, 11.75], "Nb26": [6.64, 7.96, 3.22], "Nb27": [9.17, 11.28, 8.78], "Nb28": [8.69, 2.43, 3.81], "Nb29": [9.97, 0.53, 5.99], "Nb30": [5.19, 1.92, 3.35], "O31": [2.79, 11.34, 1.15], "O32": [0.78, 3.27, 8.57], "O33": [10.88, 1.05, 7.68], "O34": [3.73, 1.15, 11.25], "O35": [7.71, 8.61, 1.93], "O36": [5.5, 10.5, 0.78], "O37": [5.22, 9.15, 3.36], "O38": [7.05, 2.05, 2.93], "O39": [9.3, 6.78, 8.54], "O40": [10.98, 8.51, 11.62], "O41": [3.54, 8.6, 1.35], "O42": [7.61, 10.67, 9.28], "O43": [3.34, 0.56, 8.66], "O44": [4.88, 2.85, 1.57], "O45": [8.71, 8.02, 10.79], "O46": [10.67, 11.26, 4.52], "O47": [3.74, 8.68, 8.97], "O48": [4.46, 7.05, 11.06], "O49": [5.46, 6.65, 2.04], "O50": [0.68, 8.82, 5.71], "O51": [9.5, 3.63, 2.65], "O52": [5.95, 8.1, 7.56], "O53": [1.2, 4.05, 4.24], "O54": [2.27, 4.12, 11.06], "O55": [5.87, 1.33, 8.02], "O56": [7.53, 4.72, 1.22], "O57": [9.52, 0.96, 10.0], "O58": [4.6, 4.92, 0.31], "O59": [10.79, 3.33, 11.17], "O60": [5.64, 4.2, 3.63], "O61": [5.65, 6.83, 4.95], "O62": [2.4, 6.55, 4.9], "O63": [10.42, 2.09, 4.99], "O64": [6.57, 4.01, 8.55], "O65": [7.74, 6.12, 3.52], "O66": [3.76, 8.74, 5.72], "O67": [7.66, 5.62, 6.64], "O68": [9.22, 3.83, 8.86], "O69": [1.75, 1.43, 6.16], "O70": [8.4, 0.6, 7.42], "O71": [2.17, 2.29, 0.83], "O72": [9.35, 0.8, 2.59], "O73": [4.86, 10.95, 9.82], "O74": [3.19, 3.01, 7.8], "O75": [5.92, 10.69, 6.22], "O76": [4.64, 3.03, 10.05], "O77": [1.69, 10.52, 7.75], "O78": [6.51, 0.75, 10.94], "O79": [1.98, 6.66, 0.03], "O80": [2.07, 10.57, 10.63], "O81": [9.48, 6.91, 1.29], "O82": [2.92, 5.59, 2.27], "O83": [1.12, 1.07, 3.18], "O84": [2.67, 10.02, 3.59], "O85": [4.35, 5.82, 8.65], "O86": [4.84, 0.18, 3.02], "O87": [6.87, 6.36, 9.53], "O88": [1.31, 7.75, 3.05], "O89": [8.31, 10.37, 0.1], "O90": [0.3, 5.17, 1.65], "O91": [8.21, 0.77, 5.09], "O92": [1.15, 1.26, 10.05], "O93": [5.22, 4.37, 6.32], "O94": [7.29, 8.69, 4.86], "O95": [10.28, 9.82, 2.03], "O96": [6.2, 8.87, 10.42], "O97": [3.42, 2.43, 4.03], "O98": [10.58, 6.01, 3.82], "O99": [10.81, 5.98, 10.52], "O100": [10.35, 9.77, 9.21], "O101": [9.87, 10.46, 6.92], "O102": [5.71, 1.64, 5.25], "O103": [7.9, 3.68, 4.92], "O104": [0.57, 7.92, 8.5], "Cl105": [0.25, 0.19, 0.81]}}, "gap_in_hse06_ev": 4.3, "gap_in_r2scan_ev": 3.21, "levels": [{"charges": "+1/0", "above_valence_edge_in_hse06_ev": 3.71, "below_conduction_edge_in_hse06_ev": 0.59, "above_valence_edge_in_r2scan_ev": 3.04, "notes_on_hse06": ["Here the spin changes on the atoms beside the Cl, and hardly on the Cl itself."]}, {"charges": "0/−1", "above_valence_edge_in_hse06_ev": 3.96, "below_conduction_edge_in_hse06_ev": 0.34, "above_valence_edge_in_r2scan_ev": 3.14, "notes_on_hse06": ["Here a carrier lies mainly on the film's atoms beyond the defect's first neighbours at charge −1, in a trap that the film has anyway or that the defect made."]}], "vertical_levels": [{"from_charge": "0", "to_charge": "+1", "above_valence_edge_in_hse06_ev": 2.8, "below_conduction_edge_in_hse06_ev": 1.5}], "states_in_hse06": [{"charge": "+1", "unpaired_electrons": 0, "lowest_of_the_charges_tried_at_fermi_levels": "below 3.71 eV", "formation_energy_in_hse06_ev": -1.21, "formation_energy_in_r2scan_ev": -0.54, "correction_included_in_hse06_ev": 0.1, "bonds_of_the_added_Cl": "Nb at 2.37, Nb at 2.64 Å", "unpaired_electrons_tried_in_either_method": [0], "starts": {"HSE06": 1, "r²SCAN": 7}, "largest_force_ev_per_angstrom": 0.03, "relaxed_positions_of_atoms_that_moved_over_0.15_angstrom": {"Nb1": [10.49, 2.66, 9.36], "Nb12": [10.63, 11.47, 2.82], "Nb16": [8.19, 5.52, 8.38], "Nb17": [1.99, 1.81, 8.03], "Nb23": [1.93, 0.56, 11.67], "Nb29": [9.85, 0.51, 6.1], "O31": [2.6, 11.3, 1.13], "O36": [5.34, 10.54, 0.7], "O37": [5.2, 9.18, 3.18], "O42": [7.73, 10.65, 9.46], "O46": [10.57, 11.15, 4.67], "O57": [9.49, 1.1, 9.88], "O59": [10.86, 3.36, 11.01], "O68": [9.31, 3.94, 8.74], "O70": [8.32, 0.41, 7.44], "O72": [9.27, 0.7, 2.76], "O80": [2.25, 10.58, 10.56], "O89": [8.19, 10.32, 0.27], "O92": [1.3, 1.24, 9.95], "O102": [5.58, 1.53, 5.22], "Cl105": [-0.25, 0.34, 0.45]}}, {"charge": "0", "unpaired_electrons": 1, "carriers": "on or beside the defect", "lowest_of_the_charges_tried_at_fermi_levels": "above 3.71 eV and below 3.96 eV", "formation_energy_in_hse06_ev": 2.5, "formation_energy_in_r2scan_ev": 2.5, "bonds_of_the_added_Cl": "Nb at 2.39, Nb at 2.60 Å", "atoms_with_most_spin": [{"atom": "Nb23", "spin": 0.71, "from_the_added_atom_angstrom": 2.4, "bonds": "O at 1.90, O at 2.01, O at 2.06, O at 2.08, O at 2.16, Cl at 2.39 Å"}], "unpaired_electrons_tried_in_either_method": [1], "starts": {"HSE06": 1, "r²SCAN": 7}, "largest_force_ev_per_angstrom": 0.019, "relaxed_positions_of_atoms_that_moved_over_0.15_angstrom": {"Nb1": [10.55, 2.64, 9.32], "Nb12": [10.58, 11.46, 2.79], "Nb16": [8.23, 5.52, 8.38], "Nb17": [2.0, 1.87, 8.02], "Nb21": [4.95, 4.19, 8.29], "Nb23": [1.87, 0.56, 11.67], "Nb29": [9.79, 0.44, 6.07], "O31": [2.63, 11.28, 1.16], "O32": [0.79, 3.32, 8.26], "O33": [10.67, 1.1, 7.57], "O35": [7.76, 8.53, 2.06], "O36": [5.35, 10.54, 0.72], "O42": [7.77, 10.65, 9.51], "O46": [10.54, 11.1, 4.64], "O53": [1.12, 3.97, 4.14], "O57": [9.48, 1.12, 9.83], "O59": [10.9, 3.37, 10.97], "O63": [10.3, 1.94, 4.94], "O64": [6.72, 4.11, 8.62], "O68": [9.35, 3.96, 8.74], "O70": [8.24, 0.26, 7.41], "O72": [9.19, 0.66, 2.76], "O74": [3.35, 3.07, 7.88], "O75": [5.73, 10.69, 6.3], "O80": [2.19, 10.61, 10.54], "O83": [1.0, 0.94, 3.17], "O89": [8.18, 10.3, 0.3], "O91": [8.04, 0.85, 5.19], "O92": [1.2, 1.37, 9.79], "O102": [5.53, 1.56, 5.24], "O104": [0.66, 7.97, 8.62], "Cl105": [-0.32, 0.35, 0.45]}}, {"charge": "−1", "unpaired_electrons": 2, "carriers": "some trapped elsewhere in the film", "lowest_of_the_charges_tried_at_fermi_levels": "above 3.96 eV", "formation_energy_in_hse06_ev": 6.45, "formation_energy_in_r2scan_ev": 5.64, "correction_included_in_hse06_ev": -0.06, "bonds_of_the_added_Cl": "Nb at 2.39, Nb at 2.61 Å", "atoms_with_most_spin": [{"atom": "Nb23", "spin": 0.71, "from_the_added_atom_angstrom": 2.4, "bonds": "O at 1.89, O at 2.02, O at 2.07, O at 2.07, O at 2.15, Cl at 2.39 Å"}, {"atom": "Nb30", "spin": 0.53, "from_the_added_atom_angstrom": 6.3, "bonds": "O at 1.80, O at 1.97, O at 1.99, O at 2.00, O at 2.09, O at 2.40 Å"}, {"atom": "Nb3", "spin": 0.12, "from_the_added_atom_angstrom": 7.2, "bonds": "O at 1.81, O at 1.84, O at 1.92, O at 2.02, O at 2.03 Å"}, {"atom": "Nb14", "spin": 0.12, "from_the_added_atom_angstrom": 4.8, "bonds": "O at 1.81, O at 1.84, O at 1.88, O at 1.91, O at 2.36 Å"}], "other_minima": [{"uncorrected_energy_over_this_in_hse06_ev": 0.21, "unpaired_electrons": 2, "carriers": "some away from the defect"}, {"uncorrected_energy_over_this_in_hse06_ev": 0.32, "unpaired_electrons": 2}, {"uncorrected_energy_over_this_in_hse06_ev": 0.6, "unpaired_electrons": 0}], "unpaired_electrons_tried_in_either_method": [0, 2], "starts": {"HSE06": 4, "r²SCAN": 13}, "largest_force_ev_per_angstrom": 0.024, "relaxed_positions_of_atoms_that_moved_over_0.15_angstrom": {"Nb1": [10.55, 2.64, 9.33], "Nb12": [10.57, 11.44, 2.79], "Nb14": [1.47, 2.21, 4.41], "Nb16": [8.21, 5.51, 8.38], "Nb17": [1.99, 1.86, 8.01], "Nb21": [4.94, 4.19, 8.29], "Nb23": [1.86, 0.56, 11.67], "Nb28": [8.56, 2.37, 3.76], "Nb29": [9.81, 0.48, 6.06], "Nb30": [5.03, 1.88, 3.36], "O31": [2.64, 11.27, 1.15], "O32": [0.79, 3.33, 8.27], "O33": [10.69, 1.09, 7.59], "O35": [7.75, 8.5, 2.04], "O42": [7.76, 10.67, 9.49], "O46": [10.52, 11.08, 4.64], "O57": [9.48, 1.13, 9.84], "O59": [10.88, 3.38, 10.97], "O63": [10.35, 1.93, 4.94], "O64": [6.71, 4.1, 8.62], "O68": [9.34, 3.96, 8.73], "O70": [8.27, 0.32, 7.4], "O72": [9.18, 0.64, 2.75], "O74": [3.34, 3.07, 7.87], "O75": [5.75, 10.67, 6.26], "O83": [0.97, 0.9, 3.15], "O89": [8.18, 10.29, 0.28], "O91": [8.06, 0.85, 5.17], "O92": [1.2, 1.38, 9.8], "O97": [3.2, 2.35, 3.92], "O102": [5.54, 1.56, 5.26], "Cl105": [-0.33, 0.3, 0.44]}}], "notes_on_the_results": {"warnings": ["A later check found that this learned potential's quench tends to leave Nb₂O₅ too open. We haven't tested how that affects the defects."]}}